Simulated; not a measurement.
{"formula": "KYbS2", "space_group": "R-3m", "property": "phonon spectrum", "method": {"name": "harmonic phonons by finite displacements in r²SCAN", "program": "The DFT code for the forces and phonopy 4.13 for the interpolation, with our own scripts for the force constants and sums", "known_error": "Our tests against measurement had no spectrum whose electrons changed their state."}, "notes": ["Wavevectors q are in the reciprocal axes of the conventional cell.", "The values leave out spin–orbit coupling.", "The remaining notes are on the crystal's structure and ground state.", "r²SCAN binds trivalent Yb too weakly, by about 0.6 eV for each Yb atom beyond its usual error, and divalent YbCl₂ by 0.4, in our tests against measurement. It also puts Yb's filled 4f levels too high, which narrows the gap of a compound of divalent Yb or closes it.", "r²SCAN can give a metal moments that are too large, or that the real one lacks, and can choose the wrong order."], "caution": "Some of these results are doubtful; see the notes after them.", "structure": {"cell": {"a": 4.018, "c": 21.696}, "sites": [["K", "3a", 0, 0, 0], ["Yb", "3b", 0, 0, 0.5], ["S", "6c", 0, 0, 0.2327]], "relaxed_in": "r²SCAN", "starting_structure": "a measured one from the Crystallography Open Database"}, "values": {"has_imaginary_modes": null, "highest_frequency_cm-1": null, "mean_frequency_cm-1": null, "zero_point_energy_meV_per_atom": null, "vibrational_entropy_J_per_K_mol_atoms": null, "isochoric_heat_capacity_J_per_K_mol_atoms": null}, "ground_state": {"method": "r²SCAN", "program": "dft", "energy_above_hull_meV_per_atom": 0, "magnetic_order": "antiferromagnetic"}, "notes_on_the_results": {"notes": ["The spectrum isn't settled, since shifts of the atoms by about 0.003 Å changed the energy or the moments by more than harmonic forces allow.", "So the following numbers, which the forces give all the same, don't count as values. They may be far off, and show neither that the crystal is stable nor that it would distort. They were found by frozen waves at 8 distinct wavevectors, interpolated by phonopy from a superlattice that is at least 8 Å across. In its magnetic state the force constants repeat in a cell 2 times the primitive one, in which modes are counted. The lowest mode is 40 cm⁻¹ at q = (0, 0, 3/2).", "The modes are counted in a larger cell than the crystal's primitive one, and each wave holds several of the crystal's own. So Γ, the zone's boundary and a wave that doubles the cell are here the larger cell's, and no frequency counts as the crystal's value at one of those. At Γ the optical modes are at 76, 78, 101 (×2), 105, 107, 135, 154, 160, 194, 194, 202, 203, 205, 207, 215, 221, 230, 243, 261 and 265 cm⁻¹. The whole spectrum's top is 266 cm⁻¹.", "On the zone's boundary, where a wave doubles the cell, the lowest mode at each point is 40 cm⁻¹ at q = (0, 0, 3/2), 52 cm⁻¹ at q = (1/4, 0, 1), 61 cm⁻¹ at q = (0, 1/4, 1/2), 76 cm⁻¹ at q = (0, 1/2, 1), 77 cm⁻¹ at q = (1/4, 1/4, 3/2), 79 cm⁻¹ at q = (1/4, 1/4, 0) and 81 cm⁻¹ at q = (1/2, 0, 1/2). The softest has 80% of its kinetic energy on Yb and 20% on S, and moves the atoms mostly perpendicular to c. Yb moves furthest.", "The sums over the zone give a mean frequency of 164 cm⁻¹, a zero-point energy of 30.4 meV per atom, and at 298 K an entropy of 34.1 and a heat capacity of 23.5 J/(K·mol of atoms). The lowest gap in the spectrum runs from 160 to 191 cm⁻¹.", "The remaining notes are on the crystal's structure and ground state.", "With an open 4f shell on Yb, the crystal may really have a gap: in our tests r²SCAN left none in NaYbS₂, to which HSE06 gave 2.2 eV."]}, "run_times": {"this_property": ["r²SCAN single point, 46 runs (spin-polarised): from 3.0 min (16 atoms, 216 k-points) to 40 min (32 atoms, 108 k-points) on 16 vCPUs (AMD EPYC), summing to 12 h.", "r²SCAN single point, 12 runs (spin-polarised): from 6.0 min to 45 min (both of those: 32 atoms, 108 k-points) on 32 vCPUs, summing to 3.5 h.", "r²SCAN single point, with its SCF unconverged, 30 runs (spin-polarised): from 13 min (16 atoms, 216 k-points) to 60 min (32 atoms, 108 k-points) on 16 vCPUs, summing to 12 h.", "phonopy, phonon spectrum and thermal properties from given force constants (8 atoms): 2 s on 4 vCPUs (AMD EPYC).", "Together these used 489 vCPU-hours."]}}